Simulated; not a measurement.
{"formula": "Ca3AgAu4", "space_group": "P4/mmm", "property": "Bader charges", "method": {"name": "r²SCAN, with Bader's analysis of the density", "program": "our DFT code", "known_error": "In our tests on over 100 crystals, our DFT code's and VASP's mean charges of an element differed by 0.01 e in the median, and by about 0.3 e at most, in perchlorates, where our DFT code's match a calculation with all the electrons."}, "notes": ["A Bader charge is not an oxidation state: in a salt it's usually smaller, and in an alloy it also counts how the atoms share the space.", "Our own script averages the atoms' charges, and gives any maximum of the density on a bond between two like atoms of a non-metal or metalloid to those atoms.", "Electrons between the atoms, as in an electride, count as an atom's unless the density has a maximum there.", "The values leave out spin–orbit coupling."], "structure": {"cell": {"a": 4.966, "c": 7.104}, "sites": [["Ca", "1a", 0, 0, 0], ["Ca", "1b", 0, 0, 0.5], ["Ca", "1c", 0.5, 0.5, 0], ["Ag", "1d", 0.5, 0.5, 0.5], ["Au", "4i", 0, 0.5, 0.2575]], "relaxed_in": "r²SCAN", "starting_structure": "a calculated one from the Alexandria database"}, "values": {"mean_charges_e": {"Ca": 1.4, "Ag": 0.01, "Au": -1.05}, "mean_basin_volumes_Å3": {"Ca": 13.2, "Ag": 20.0, "Au": 28.9}}, "ground_state": {"method": "r²SCAN", "program": "our DFT code", "energy_above_hull_meV_per_atom": 67, "magnetic_order": "none"}, "run_times": {"this_property": ["Our DFT code, r²SCAN single point with Bader charges (8 atoms, 490 k-points): 17 s on 4 vCPUs (AMD EPYC)."]}}